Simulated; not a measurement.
{"material": "amorphous Ta₀.₉Be₀.₁O₁.₄₃N₀.₆₁ on 4H-SiC", "family": "amorphous insulators on GaN and silicon carbide", "design": {"channel": "4H-SiC", "host": "Ta", "guest": "Be", "share": 0.1, "nitrogen": 0.3}, "what": "one cell of amorphous Ta₀.₉Be₀.₁O₁.₄₃N₀.₆₁", "formula": "Be3Ta30N20O48", "method": "Quenched from the melt with the learned potential PET-MAD, which also gave the vibrations, and relaxed with its cell in r²SCAN (our DFT code). The gap with vibrations is from one snapshot, so its difference from the gap at rest is noisy. A gap is at Γ. It passes over one filled level for every 20 anions, and up to as many empty ones that are spread over fewer than ten atoms. The optical permittivity is from r²SCAN in VASP.", "check_against_measurements": {"summary": "Barriers for holes were compared with 18 photoemission values from three groups, mostly of simple oxides on GaN. A change of insulator within one group's values was 0.63 eV off, against 1.03 eV for predicting no change, but among the metal oxides alone it was hardly better than predicting no change. Barriers for electrons failed the same check (1.6 eV off, no better than no change), and oxynitrides, the interface's own dipole and the other properties are unchecked.", "properties": {"barrier for holes": {"bar": "missed, with an error in a change of 0.63 eV, where 0.5 was allowed and predicting no change gives 1.03", "least_change_taken_as_resolved": "0.65 eV"}}, "failed": {"barrier for electrons": "an error in a change of 1.63 eV, against a bar of 0.50 and 1.60 for predicting no change"}}, "known_limit": "Against 12 measured cases on GaN and SiC, ten of this method's conduction edges were within about 0.8 eV, as often high as low. MgO's was about 3 eV too low, and that of an oxide of Al and Ti 1.5 eV too high. So a change in the barrier for electrons between insulators was no better than predicting none.", "caveats": ["By our own rule, a cell is partly crystallised if its cations' strongest Bragg peak is over half a perfect crystal's. Glassy ones have 0.15 to 0.4 of it, and some lie between.", "The hybrid's gaps of these glasses can miss those of real films by about 2 eV either way. Silica's is 9.9 eV against a measured 8.9 (Afanas'ev and Stesmans, 2000), and MgO's barriers on GaN are 2.3 eV for holes and 0.1 for electrons, against a measured 1.2 and 2.8 (Supardan and colleagues, 2019)."], "quench_ps": 13.8, "partly_crystallised": false, "density_g_cm3": 7.477, "optical_permittivity_zz": 5.11, "gap_ev": {"r2scan": 3.109, "hse06": 3.965, "dielectric_dependent_pbe0": 4.288, "dielectric_dependent_pbe0_with_vibrations": 3.949}, "cations": {"Be": {"anions_around": 3.333, "median_bond_angstrom": 1.603}, "Ta": {"anions_around": 5.5, "median_bond_angstrom": 1.991}}, "largest_force_left_ev_angstrom": 0.04, "structure_from_learned_potential": {"lattice_angstrom": [[11.337, 0.0, 0.0], [0.0, 11.337, 0.0], [0.0, 0.0, 11.337]], "sites_fractional": [["O", 0.1345, 0.2268, 0.4746], ["N", 0.7701, 0.2904, 0.8754], ["N", 0.9809, 0.5722, 0.3426], ["O", 0.3582, 0.7805, 0.6955], ["Ta", 0.6928, 0.6326, 0.6409], ["N", 0.6094, 0.4553, 0.9977], ["O", 0.288, 0.1234, 0.8834], ["O", 0.2135, 0.7722, 0.8762], ["N", 0.8523, 0.3844, 0.4299], ["Be", 0.4509, 0.8432, 0.609], ["Ta", 0.9973, 0.8695, 0.7395], ["O", 0.2017, 0.4193, 0.1149], ["O", 0.8685, 0.1516, 0.4544], ["Ta", 0.1411, 0.6234, 0.4132], ["O", 0.0688, 0.5859, 0.9966], ["O", 0.2813, 0.6142, 0.062], ["Ta", 0.2012, 0.477, 0.9442], ["O", 0.1075, 0.0168, 0.3885], ["O", 0.5168, 0.1661, 0.8064], ["O", 0.4834, 0.4504, 0.7226], ["Ta", 0.908, 0.4287, 0.2811], ["O", 0.659, 0.7138, 0.3453], ["O", 0.4565, 0.8001, 0.4783], ["Ta", 0.6796, 0.1468, 0.8262], ["O", 0.407, 0.3944, 0.1864], ["Ta", 0.0137, 0.1571, 0.3738], ["Ta", 0.7486, 0.2776, 0.5394], ["O", 0.9542, 0.1686, 0.827], ["N", 0.5516, 0.6012, 0.5527], ["O", 0.2682, 0.6304, 0.5338], ["Ta", 0.6974, 0.9657, 0.6371], ["N", 0.0241, 0.2956, 0.2596], ["N", 0.6455, 0.1639, 0.0273], ["Ta", 0.5172, 0.4235, 0.5531], ["Ta", 0.3997, 0.0479, 0.7778], ["O", 0.1561, 0.2539, 0.7297], ["Be", 0.3648, 0.7875, 0.8477], ["Ta", 0.0456, 0.9069, 0.2672], ["Ta", 0.1221, 0.1472, 0.8697], ["O", 0.4079, 0.9145, 0.8678], ["O", 0.6845, 0.7947, 0.6516], ["Ta", 0.2469, 0.222, 0.5974], ["N", 0.5985, 0.2896, 0.4594], ["O", 0.22, 0.5236, 0.3143], ["Ta", 0.5082, 0.6545, 0.3897], ["Ta", 0.8193, 0.6269, 0.8779], ["Ta", 0.7165, 0.3213, 0.0329], ["Ta", 0.8288, 0.6845, 0.3519], ["N", 0.5113, 0.6124, 0.1941], ["O", 0.7864, 0.5561, 0.2349], ["O", 0.0913, 0.9885, 0.8082], ["O", 0.7066, 0.9872, 0.8221], ["N", 0.6644, 0.6016, 0.8102], ["O", 0.1254, 0.7781, 0.3592], ["N", 0.8885, 0.8427, 0.3319], ["O", 0.2434, 0.1925, 0.2004], ["N", 0.0961, 0.3357, 0.9319], ["N", 0.9076, 0.3568, 0.6615], ["N", 0.0908, 0.7757, 0.6406], ["O", 0.3705, 0.3289, 0.5671], ["Ta", 0.9325, 0.3336, 0.8245], ["Ta", 0.3428, 0.5502, 0.1966], ["O", 0.6998, 0.1434, 0.2789], ["N", 0.7155, 0.1501, 0.6567], ["Ta", 0.9166, 0.497, 0.5624], ["N", 0.8124, 0.6325, 0.5069], ["O", 0.6882, 0.9398, 0.1985], ["O", 0.0869, 0.1317, 0.0326], ["O", 0.7128, 0.9714, 0.4705], ["O", 0.4346, 0.668, 0.8793], ["O", 0.1941, 0.9541, 0.1742], ["O", 0.4495, 0.9958, 0.118], ["O", 0.6457, 0.3852, 0.2092], ["O", 0.0752, 0.5342, 0.5531], ["O", 0.7436, 0.6669, 0.0283], ["O", 0.3607, 0.4362, 0.9249], ["N", 0.4683, 0.4764, 0.3901], ["O", 0.6918, 0.4255, 0.6127], ["O", 0.4733, 0.1707, 0.2546], ["Ta", 0.5026, 0.5235, 0.8667], ["Ta", 0.5201, 0.3336, 0.2983], ["O", 0.8687, 0.5956, 0.7071], ["N", 0.3071, 0.0753, 0.6374], ["O", 0.8508, 0.3622, 0.1212], ["N", 0.9409, 0.0505, 0.2479], ["Ta", 0.3236, 0.0411, 0.2165], ["O", 0.5233, 0.9563, 0.6543], ["Ta", 0.2212, 0.6828, 0.6834], ["Ta", 0.0826, 0.7441, 0.9757], ["Ta", 0.596, 0.0772, 0.1619], ["Be", 0.3645, 0.8318, 0.3819], ["N", 0.945, 0.7666, 0.8719], ["O", 0.0356, 0.8126, 0.1177], ["O", 0.3533, 0.9623, 0.3531], ["O", 0.8716, 0.9318, 0.6572], ["Ta", 0.1228, 0.2737, 0.1217], ["O", 0.8847, 0.4825, 0.9096], ["O", 0.1926, 0.5517, 0.7883], ["Ta", 0.6516, 0.5627, 0.1265], ["Ta", 0.7914, 0.9994, 0.3206], ["O", 0.3544, 0.707, 0.316]]}, "structure_after_r2scan": {"lattice_angstrom": [[11.273, 0.013, 0.168], [0.013, 11.134, -0.054], [0.168, -0.054, 11.51]], "sites_fractional": [["O", 0.1228, 0.2349, 0.4806], ["N", 0.7707, 0.2965, 0.8622], ["N", 0.9769, 0.5669, 0.3595], ["O", 0.3583, 0.7789, 0.6976], ["Ta", 0.685, 0.6253, 0.6428], ["N", 0.612, 0.454, 0.002], ["O", 0.2819, 0.1363, 0.8756], ["O", 0.2157, 0.7718, 0.8818], ["N", 0.8439, 0.377, 0.4183], ["Be", 0.4513, 0.8424, 0.6105], ["Ta", 0.9919, 0.8697, 0.7367], ["O", 0.2118, 0.4157, 0.1213], ["O", 0.8612, 0.143, 0.4518], ["Ta", 0.1472, 0.622, 0.4198], ["O", 0.0754, 0.5941, 0.0076], ["O", 0.2944, 0.6077, 0.0698], ["Ta", 0.2087, 0.4768, 0.9534], ["O", 0.1114, 0.0243, 0.3815], ["O", 0.515, 0.1692, 0.8088], ["O", 0.4907, 0.4495, 0.7265], ["Ta", 0.9044, 0.4287, 0.276], ["O", 0.6593, 0.7174, 0.3489], ["O", 0.453, 0.8022, 0.4808], ["Ta", 0.6775, 0.1445, 0.8289], ["O", 0.4201, 0.3859, 0.192], ["Ta", 0.0119, 0.1634, 0.3734], ["Ta", 0.7493, 0.2741, 0.5438], ["O", 0.947, 0.1666, 0.8365], ["N", 0.5419, 0.6026, 0.5552], ["O", 0.2696, 0.6258, 0.538], ["Ta", 0.6948, 0.9631, 0.6348], ["N", 0.0241, 0.2971, 0.2572], ["N", 0.6554, 0.162, 0.0212], ["Ta", 0.5089, 0.4234, 0.5534], ["Ta", 0.3956, 0.0551, 0.77], ["O", 0.1186, 0.2707, 0.7333], ["Be", 0.363, 0.79, 0.848], ["Ta", 0.0481, 0.9093, 0.2666], ["Ta", 0.1152, 0.1467, 0.8807], ["O", 0.3988, 0.9234, 0.8626], ["O", 0.6685, 0.7919, 0.6522], ["Ta", 0.2265, 0.2409, 0.6059], ["N", 0.5936, 0.2865, 0.4653], ["O", 0.2193, 0.5162, 0.3193], ["Ta", 0.5077, 0.6528, 0.3935], ["Ta", 0.8277, 0.6207, 0.8698], ["Ta", 0.7284, 0.3224, 0.021], ["Ta", 0.8278, 0.6906, 0.355], ["N", 0.5165, 0.6156, 0.1978], ["O", 0.7998, 0.571, 0.2281], ["O", 0.0854, 0.9846, 0.8106], ["O", 0.7042, 0.982, 0.817], ["N", 0.669, 0.5982, 0.8113], ["O", 0.1202, 0.7758, 0.3604], ["N", 0.8882, 0.8493, 0.3362], ["O", 0.2451, 0.1847, 0.1988], ["N", 0.11, 0.3287, 0.9471], ["N", 0.8948, 0.3481, 0.6409], ["N", 0.0946, 0.7732, 0.6455], ["O", 0.3522, 0.349, 0.5753], ["Ta", 0.9404, 0.3308, 0.7974], ["Ta", 0.3496, 0.5416, 0.2022], ["O", 0.6958, 0.1508, 0.2745], ["N", 0.7124, 0.1476, 0.6575], ["Ta", 0.9123, 0.5009, 0.5417], ["N", 0.8074, 0.6401, 0.5098], ["O", 0.6965, 0.9411, 0.1989], ["O", 0.0872, 0.1187, 0.0382], ["O", 0.7055, 0.9711, 0.4705], ["O", 0.437, 0.6699, 0.8788], ["O", 0.2036, 0.9402, 0.1758], ["O", 0.4586, 0.9875, 0.115], ["O", 0.66, 0.3913, 0.2145], ["O", 0.074, 0.5304, 0.5558], ["O", 0.7536, 0.6566, 0.0202], ["O", 0.3662, 0.4308, 0.9257], ["N", 0.4719, 0.4726, 0.3891], ["O", 0.6881, 0.4311, 0.6047], ["O", 0.4765, 0.1653, 0.2502], ["Ta", 0.5077, 0.5234, 0.8696], ["Ta", 0.5351, 0.3257, 0.3022], ["O", 0.8659, 0.5903, 0.6985], ["N", 0.293, 0.0948, 0.6404], ["O", 0.859, 0.3693, 0.1097], ["N", 0.9428, 0.0544, 0.2487], ["Ta", 0.3303, 0.0343, 0.2153], ["O", 0.5145, 0.964, 0.6521], ["Ta", 0.2228, 0.6774, 0.6888], ["Ta", 0.0779, 0.7528, 0.9753], ["Ta", 0.6017, 0.0737, 0.1557], ["Be", 0.3637, 0.8312, 0.3861], ["N", 0.9434, 0.765, 0.8683], ["O", 0.0264, 0.8249, 0.1155], ["O", 0.3563, 0.9618, 0.3527], ["O", 0.8681, 0.9262, 0.6488], ["Ta", 0.1284, 0.27, 0.1213], ["O", 0.9091, 0.4765, 0.8896], ["O", 0.194, 0.5464, 0.7958], ["Ta", 0.658, 0.5614, 0.1292], ["Ta", 0.7908, 0.0067, 0.3244], ["O", 0.351, 0.7016, 0.3245]]}, "run_times": ["r²SCAN and HSE06 on the channel's crystal in our DFT code (8 atoms): 8 s on 16 vCPUs (Intel Xeon).", "melt, quench and vibrations of the glass with PET-MAD, 6 runs (101 atoms): 1,481 to 1,685 s each on 4 vCPUs (AMD EPYC).", "r²SCAN relaxation of the glass in our DFT code, 6 runs (101 atoms): 166 to 903 s each on 16 vCPUs (Intel Xeon).", "levels of the glass in our DFT code, once with HSE06 and twice with dielectric-dependent PBE0, 6 runs (101 atoms): 319 to 426 s each on 16 vCPUs (Intel Xeon).", "melt and quench of the insulator on the channel with PET-MAD, 10 runs (276 atoms): 1,083 to 1,763 s each on 16 vCPUs (AMD EPYC).", "r²SCAN relaxation of the stack in our DFT code, 10 runs (372 atoms): 235 to 681 s each on 16 vCPUs (Intel Xeon)."]}